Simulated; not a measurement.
{"formula": "Mg3Au2In", "space_group": "P4/mmm", "property": "Mössbauer parameters", "of": {"nucleus": "197Au"}, "method": {"name": "r²SCAN", "program": "dft", "known_error": "Those of linear gold(I) were 11 to 38% too small, and those of square-planar gold(III) up to 1.9 mm/s off, most of all where the measured one is near zero."}, "notes": ["Spin–orbit coupling is left out, which can move the gradients at and beside Au and In. In our tests it moved some heavy elements' by next to nothing, and Bi's in Bi₂Se₃ by over half.", "The line was fitted to shifts from −1.47 to +2.45 mm/s, so one outside that range may be further off."], "values": {"sites": {"Au": {"isomer_shift_mm_per_s": null, "quadrupole_splitting_mm_per_s": 0.27, "Vzz_1e21_V_per_m2": 2.53, "asymmetry": 0, "Vzz_axis": "along c"}}}, "structure": {"cell": {"a": 3.276, "c": 10.768}, "sites": [["Mg", "1a", 0, 0, 0], ["Mg", "2g", 0, 0, 0.2994], ["Au", "2h", 0.5, 0.5, 0.1519], ["In", "1d", 0.5, 0.5, 0.5]], "relaxed_in": "r²SCAN", "starting_structure": "a calculated one from the Alexandria database"}, "ground_state": {"method": "r²SCAN", "program": "dft", "energy_above_hull_meV_per_atom": 29, "magnetic_order": "none"}, "notes_on_the_results": {"notes": ["The parameters are for atoms at rest. Velocities are for the γ ray of 77.3 keV. The splitting has the sign of eQVzz, for the ground level's tabulated quadrupole moment Q of +547 mb (Stone, IAEA, INDC(NDS)-0833, 2021).", "At Au the isomer shift comes out as +4.60 mm/s.", "By Löwdin's projections in the DFT code, Au's d orbitals hold 9.83 electrons, and dxy + dx²−y² − (dxz + dyz)/2 − dz² is 0.00, with z along the axis of Vzz. These counts move charge from anions to cations, so they compare only between sites with like neighbours, and to about 0.03 electron. A positive imbalance makes Vzz more positive, but uneven p orbitals, which aren't counted, often outweigh it.", "The isomer shift is against a source in Pt, from the density at the nucleus by a straight line that is fitted to the measured shifts of 12 sites. It misses those by nearly a fifth of their range, so the shift isn't given as a value."]}, "run_times": {"this_property": ["r²SCAN single point with electric field gradients (6 atoms, 3,380 k-points): 34 s on 4 vCPUs (Intel Xeon).", "r²SCAN single point with electric field gradients on a coarser k-mesh as a check (6 atoms, 1,568 k-points): 32 s on 4 vCPUs (Intel Xeon).", "r²SCAN single point (6 atoms, 726 k-points): 14 s on 4 vCPUs (AMD EPYC).", "Together these used 5.3 vCPU-minutes."]}}